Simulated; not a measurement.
{"formula": "Pd2ZrSn", "space_group": "Fm-3m", "property": "relaxed structure and ground state", "method": {"name": "MS2", "program": "VASP 6.6.1", "in_general": "The crystal is relaxed with density functional theory in VASP, a plane-wave PAW code, using MS2, a meta-GGA functional, with spin. DFT starts from a learned potential's guess (PET-MAD or PET-OMat) where that lies near the starting structure, and from the starting structure too where the guess goes far. A few collinear magnetic orders are tried wherever a moment survives, and the relaxation keeps the starting symmetry unless such an order lowers it. All this is at 0 K, for perfectly ordered crystals, without zero-point energy, spin–orbit coupling, a Hubbard U or long-range dispersion forces. VASP gives the energies, forces and stresses, and our own optimiser moves the atoms and the cell, with the stress corrected for the finite cutoff. In our tests, runs on one structure settled in states up to 0.17 eV per atom apart, and volumes were up to 8% too small."}, "structure": {"cell": {"a": 6.56}, "sites": [["Pd", "8c", 0.25, 0.25, 0.25], ["Zr", "4a", 0, 0, 0], ["Sn", "4b", 0.5, 0.5, 0.5]], "relaxed_in": "MS2", "starting_structure": "a calculated one from the Materials Cloud three-dimensional crystals database, as copied in the data set Massive Atomic Diversity", "before_relaxation": {"space_group": "Fm-3m", "cell": {"a": 6.542}, "sites": [["Pd", "8c", 0.25, 0.25, 0.25], ["Zr", "4a", 0, 0, 0], ["Sn", "4b", 0.5, 0.5, 0.5]]}}, "values": {"volume_Å3_per_atom": 17.65, "density_g_per_cm3": 9.95, "formation_energy_eV_per_atom": -0.807, "band_gap_eV": 0.0, "magnetic_order": "none"}, "notes_on_the_results": {"notes": ["Relaxed Pd₂ZrSn: space group Fm-3m, 4 atoms in the primitive cell, 17.65 Å³ per atom, 9.95 g/cm³", "Neighbours: Pd has 4 Zr at 2.84 Å, 4 Sn at 2.84 Å and 6 Pd at 3.28 Å. Zr has 8 Pd at 2.84 Å and 6 Sn at 3.28 Å. Sn has 8 Pd at 2.84 Å and 6 Zr at 3.28 Å.", "Formation energy: −0.807 eV per atom, from fcc Pd (space group Fm-3m, ferromagnetic in MS2, unlike the real metal), hcp Zr (space group P6_3/mmc) and white Sn (space group I4_1/amd; MS2 puts this form 43 meV per atom lower than grey Sn).", "Magnetism: no moments. No lower state came from starting with parallel spins.", "Band gap (MS2): none, so it is a metal. The density of states at the Fermi level, averaged over about 0.1 eV, is 0.42 per eV per atom."]}, "run_times": {"this_calculation": ["VASP, MS2 single point, 3 runs (4 atoms, light settings): from 47 s (7×7×7 k-mesh) to 1.9 min (7×7×7 k-mesh, spin-polarised) on 4 vCPUs (AMD EPYC), summing to 3.9 min.", "The learned potential PET-OMat, finite-difference Hessian to precondition DFT's relaxation, 2 runs (4 atoms): 11 to 14 s each on 4 vCPUs (AMD EPYC).", "VASP, MS2 relaxation (4 atoms, 7×7×7 k-mesh, 3 steps): 3.0 min on 4 vCPUs (AMD EPYC).", "VASP, MS2 relaxation (4 atoms, 12×12×12 k-mesh, 3 steps): 2.9 min on 16 vCPUs (AMD EPYC).", "VASP, MS2 single point with band energies (4 atoms, 9×9×9 k-mesh, bands at 72 k-points): 2.5 min on 4 vCPUs (AMD EPYC).", "Together these used 86 vCPU-minutes."]}}